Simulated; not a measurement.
{"material": "Pnma GeSe(100) on R-3c ScBO₃(10-14)", "family": "junctions of semiconductors and insulators", "design": {"substrate": "ScBO3", "film": "GeSe", "fit": 1}, "method": "One abrupt interface between two stoichiometric slabs in vacuum, at 0 K, with the film strained to the substrate. Indices are on the axes of each space group's standard setting. Each crystal was relaxed beforehand in r²SCAN+rVV10 in VASP. The learned potential PET-MAD ranked its faces and endings, and with D3 chose the arrangement, and but for magnetic metals and some other magnets set the film's thinning and inner displacements and each slab's far face, which DFT holds as they are. r²SCAN+rVV10 in our DFT code (PAW, 480 eV, dipole correction) relaxed up to 6 Å on each side of the interface, and the same atoms of each slab alone, for up to three pairs of endings. The values are those of the pair with the highest work of separation less the cost of its two cuts, which is the potential's less what the bare slabs gain in DFT. Band edges are those of the unstrained bulk crystals in HSE06, plus any spin–orbit shift from r²SCAN in VASP, lined up by the atoms' potentials in each slab's middle, and followed to the interface along any field there.", "check_against_measurements": {"summary": "The valence offsets were compared with published measurements on 103 pairs, whatever face was measured, and the conduction offsets on 40, many of them derived from measured gaps. They were 0.91 and 0.93 eV off (root mean square). Half of the valence offsets were within 0.38 eV, but 19 missed by over 1 eV, and the worst by 3.9 eV. Sorted afterwards, those with a face that is said to be made neutral by a partly filled plane, or with a warning of a field, did no better than predicting no change, and those with a gap of over 6 eV were about 1.2 eV off. The work and the dipole are unchecked. About a fifth of the library was added after this comparison: most of its magnets, ordered alloys and semimetals, every crystal of over 24 atoms, and those with Pr, Nd or a noble gas.", "properties": {"valence offset": {"bar": "missed, with a mean error in a change of 0.92 eV, against a bar of 0.35 and 1.76 for predicting no change", "least_change_taken_as_resolved": "0.95 eV"}, "conduction offset": {"bar": "missed, with a mean error in a change of 0.70 eV, against a bar of 0.35 and 1.42 for predicting no change", "least_change_taken_as_resolved": "0.95 eV"}}}, "known_limit": "Our DFT code often warns that a k-mesh, which is shifted off Γ, lacks the crystal's symmetry. For 107 bulk crystals with that warning, the HSE06 gaps were within 0.1 eV of VASP's. Its effect on the slabs is untested.", "warnings": ["Nothing tests how far the two crystals would react in time, or whether this interface could be grown. Other faces, endings or oxygen contents can give very different values."], "caution": "Some of these results are doubtful; see the notes after them.", "substrate": {"formula": "ScBO3", "space_group": "R-3c", "lattice_lengths_A": [4.764, 4.764, 15.254], "face": "(10-14)", "cells_in_the_ending": 1, "outer_planes_before_relaxing": "O₂, Sc₂B₂O₂ at 0.8 Å, O₂ at 1.6 Å, O₂ at 2.8 Å", "on_the_relaxed_bare_face": "each element's outermost atom lies at a depth of 0.0 Å for O, 0.7 Å for B and 0.8 Å for Sc", "hse06_gap_eV": 6.32, "r2scan_rvv10_gap_without_spin_orbit_coupling_eV": 4.82, "spin_orbit_coupling_included": false, "bare_ionisation_energy_eV": 8.4, "bare_electron_affinity_eV": 2.09}, "film": {"formula": "GeSe", "space_group": "Pnma", "lattice_lengths_A": [10.904, 3.785, 4.571], "face": "(100)", "cells_in_the_ending": 1, "outer_planes_before_relaxing": "GeSe, GeSe at 2.6 Å", "on_the_relaxed_bare_face": "each element's outermost atom lies at a depth of 0.0 Å for Ge and 0.2 Å for Se", "note": "The lattice lengths are the unstrained crystal's, and the bare levels the strained film's.", "hse06_gap_eV": 1.33, "r2scan_rvv10_gap_without_spin_orbit_coupling_eV": 1.04, "spin_orbit_coupling_included": true, "bare_ionisation_energy_eV": 5.02, "bare_electron_affinity_eV": 3.68}, "fit": "2 cells of GeSe(100) on 1 of ScBO₃(10-14), with [001] along [1-210], in 35.7 Å² and 110 atoms; the film is strained by +4.2% and −1.1% in the plane and −0.9% along its normal", "values": {"valence_offset_eV": 3.45, "conduction_offset_eV": -1.53, "work_of_separation_J_per_m2": 0.44, "shortest_distance_across_A": 2.44, "interface_dipole_eV": 0.06, "alignment": "straddling (type I), with the lower conduction edge in GeSe and the higher valence edge in GeSe"}, "standard_errors": {}, "definitions": {"valence_offset_eV": "The film's valence edge less the substrate's.", "conduction_offset_eV": "The film's conduction edge less the substrate's.", "work_of_separation_J_per_m2": "The energy to part the interface into two relaxed slabs, with the film still strained.", "shortest_distance_across_A": "The shortest distance between an atom of the substrate and one of the film.", "interface_dipole_eV": "How far joining raises the film's levels against the substrate's, from where a common vacuum level puts them."}, "search": ["the learned potential PET-MAD, with D3's dispersion, relaxed 32 placings, and has a work of separation of 0.43 J/m² for this one", "ScBO₃ ends, before relaxing and in one cell of its face, in O₂, Sc₂B₂O₂ at 0.8 Å, O₂ at 1.6 Å, O₂ at 2.8 Å", "GeSe ends, before relaxing and in one cell of its face, in GeSe, GeSe at 2.6 Å"], "other_endings": [], "bonding": "shortest distance across 2.44 Å (Ge–O, the film's atom first); contacts within 1.17 times their covalent radii and 0.7 Å of both atoms' shortest: Se–Sc 5.6 per nm² at 3.16–3.34 Å", "structure": {"cell_A": [[4.764, 0.0, 0.0], [0.0, 7.491, 0.0], [0.0, 0.0, 60.48]], "symbols": "O O Sc Sc B B O O O O O O Sc Sc B B O O O O O O Sc Sc B B O O O O O O Sc Sc B B O O O O O O Sc Sc B B O O O O O O Sc Sc B B O O O O O O Sc Sc B B O O O O Ge Se Se Ge Ge Se Se Ge Ge Se Se Ge Ge Se Se Ge Ge Se Se Ge Ge Se Se Ge Ge Se Se Ge Ge Se Se Ge Ge Se Se Ge Ge Se Se Ge", "substrate_atoms": 70, "positions_from_the_learned_potential_A": [[1.57, 5.29, 7.63], [3.19, 1.55, 7.63], [4.68, 0.56, 8.47], [0.08, 4.3, 8.47], [2.42, 2.4, 8.33], [2.34, 6.15, 8.33], [1.03, 2.39, 8.27], [3.73, 6.14, 8.27], [3.04, 3.33, 9.18], [1.72, 7.08, 9.19], [4.08, 0.82, 10.4], [0.68, 4.57, 10.4], [2.41, 3.57, 11.16], [2.35, 7.32, 11.16], [4.75, 5.46, 11.2], [0.01, 1.71, 11.2], [3.38, 5.46, 11.18], [1.38, 1.71, 11.18], [0.68, 6.33, 11.99], [4.08, 2.58, 12.0], [1.69, 3.86, 13.16], [3.07, 0.11, 13.16], [0.0, 6.61, 13.98], [0.0, 2.86, 13.98], [2.38, 0.99, 13.98], [2.38, 4.74, 13.98], [1.0, 0.99, 13.98], [3.76, 4.74, 13.98], [3.07, 1.87, 14.79], [1.69, 5.61, 14.79], [4.07, 6.89, 15.96], [0.69, 3.14, 15.96], [2.38, 2.15, 16.78], [2.38, 5.89, 16.78], [0.0, 4.02, 16.78], [0.0, 0.27, 16.78], [3.38, 4.02, 16.78], [1.38, 0.27, 16.78], [0.69, 4.9, 17.59], [4.07, 1.15, 17.59], [1.69, 2.43, 18.77], [3.07, 6.17, 18.77], [0.0, 5.18, 19.58], [0.0, 1.43, 19.58], [2.38, 7.05, 19.58], [2.38, 3.3, 19.58], [1.0, 7.05, 19.58], [3.76, 3.3, 19.58], [3.07, 0.44, 20.39], [1.69, 4.18, 20.39], [4.08, 5.46, 21.57], [0.7, 1.71, 21.58], [2.37, 0.7, 22.35], [2.4, 4.44, 22.35], [4.76, 2.58, 22.38], [0.02, 6.32, 22.37], [3.38, 2.56, 22.39], [1.39, 6.31, 22.38], [0.67, 3.47, 23.18], [4.1, 7.22, 23.18], [1.76, 0.94, 24.37], [3.07, 4.72, 24.32], [0.06, 3.78, 25.14], [4.74, 0.02, 25.09], [2.43, 5.62, 25.16], [2.39, 1.9, 25.16], [1.06, 5.66, 25.25], [3.78, 1.89, 25.28], [3.22, 6.45, 25.92], [1.65, 2.81, 25.82], [0.04, 0.4, 52.85], [1.76, 6.02, 52.6], [4.15, 0.4, 50.4], [2.44, 6.02, 50.15], [1.25, 0.4, 47.4], [4.31, 6.01, 47.11], [1.93, 0.39, 44.92], [3.64, 6.02, 44.63], [0.06, 0.38, 42.0], [1.76, 6.0, 41.7], [4.14, 0.39, 39.52], [2.44, 6.0, 39.22], [1.25, 0.4, 36.6], [4.31, 6.01, 36.3], [1.93, 0.39, 34.12], [3.64, 6.02, 33.82], [0.33, 0.37, 30.97], [2.03, 5.99, 30.84], [4.47, 0.39, 28.45], [2.66, 6.09, 28.18], [0.04, 4.14, 52.85], [1.76, 2.27, 52.6], [4.15, 4.15, 50.4], [2.44, 2.27, 50.15], [1.25, 4.14, 47.4], [4.31, 2.27, 47.11], [1.93, 4.14, 44.92], [3.64, 2.27, 44.63], [0.06, 4.12, 42.0], [1.76, 2.26, 41.7], [4.14, 4.14, 39.52], [2.44, 2.26, 39.22], [1.25, 4.14, 36.6], [4.31, 2.27, 36.3], [1.93, 4.14, 34.12], [3.64, 2.27, 33.82], [0.31, 4.16, 30.88], [2.04, 2.28, 30.83], [4.35, 4.12, 28.29], [2.62, 2.23, 28.32]], "relaxed_positions_A": [[1.57, 5.29, 7.63], [3.19, 1.55, 7.63], [4.68, 0.56, 8.47], [0.08, 4.3, 8.47], [2.42, 2.4, 8.33], [2.34, 6.15, 8.33], [1.03, 2.39, 8.27], [3.73, 6.14, 8.27], [3.04, 3.33, 9.18], [1.72, 7.08, 9.19], [4.08, 0.82, 10.4], [0.68, 4.57, 10.4], [2.41, 3.57, 11.16], [2.35, 7.32, 11.16], [4.75, 5.46, 11.2], [0.01, 1.71, 11.2], [3.38, 5.46, 11.18], [1.38, 1.71, 11.18], [0.68, 6.33, 11.99], [4.08, 2.58, 12.0], [1.69, 3.86, 13.16], [3.07, 0.11, 13.16], [0.0, 6.61, 13.98], [0.0, 2.86, 13.98], [2.38, 0.99, 13.98], [2.38, 4.74, 13.98], [1.0, 0.99, 13.98], [3.76, 4.74, 13.98], [3.07, 1.87, 14.79], [1.69, 5.61, 14.79], [4.07, 6.89, 15.96], [0.69, 3.14, 15.96], [2.38, 2.15, 16.78], [2.38, 5.89, 16.78], [0.0, 4.02, 16.78], [0.0, 0.27, 16.78], [3.38, 4.02, 16.78], [1.38, 0.27, 16.78], [0.69, 4.9, 17.59], [4.07, 1.15, 17.59], [1.69, 2.43, 18.77], [3.07, 6.17, 18.77], [0.0, 5.18, 19.58], [0.0, 1.43, 19.58], [2.38, 7.05, 19.58], [2.38, 3.3, 19.58], [1.0, 7.05, 19.58], [3.76, 3.3, 19.58], [3.07, 0.44, 20.39], [1.69, 4.18, 20.39], [4.07, 5.47, 21.56], [0.69, 1.72, 21.57], [2.37, 0.71, 22.37], [2.39, 4.45, 22.37], [4.75, 2.59, 22.38], [0.01, 6.33, 22.37], [3.38, 2.57, 22.38], [1.38, 6.32, 22.37], [0.67, 3.48, 23.18], [4.09, 7.23, 23.18], [1.74, 0.95, 24.36], [3.05, 4.73, 24.32], [0.04, 3.79, 25.16], [4.73, 0.03, 25.12], [2.42, 5.64, 25.15], [2.37, 1.91, 25.15], [1.04, 5.68, 25.24], [3.75, 1.91, 25.25], [3.19, 6.48, 25.89], [1.62, 2.81, 25.82], [0.19, 0.37, 52.79], [1.9, 5.98, 52.54], [4.3, 0.37, 50.33], [2.58, 5.99, 50.08], [1.4, 0.37, 47.34], [4.46, 5.98, 47.04], [2.08, 0.36, 44.86], [3.78, 5.98, 44.56], [0.2, 0.34, 41.93], [1.91, 5.97, 41.64], [4.29, 0.36, 39.46], [2.59, 5.97, 39.16], [1.4, 0.37, 36.53], [4.46, 5.98, 36.23], [2.08, 0.36, 34.05], [3.78, 5.98, 33.76], [0.35, 0.32, 30.96], [2.07, 5.94, 30.81], [4.48, 0.34, 28.44], [2.65, 6.04, 28.23], [0.19, 4.11, 52.79], [1.9, 2.24, 52.54], [4.3, 4.11, 50.33], [2.58, 2.24, 50.08], [1.4, 4.11, 47.34], [4.46, 2.23, 47.04], [2.08, 4.11, 44.86], [3.78, 2.24, 44.56], [0.2, 4.09, 41.93], [1.91, 2.22, 41.64], [4.29, 4.1, 39.46], [2.59, 2.22, 39.16], [1.4, 4.11, 36.53], [4.46, 2.23, 36.23], [2.08, 4.11, 34.05], [3.78, 2.24, 33.76], [0.33, 4.1, 30.87], [2.06, 2.23, 30.81], [4.35, 4.08, 28.28], [2.64, 2.16, 28.33]], "largest_force_eV_per_A": 0.049}, "notes_on_the_results": {"warnings": ["The calculated cell of GeSe differs in shape from its measured one by over 5%, so the fit and the strains may not be the real crystal's."]}, "run_times": ["structure search with the learned potential PET-MAD and D3 (110 atoms): 628 s on 16 vCPUs (AMD EPYC).", "r²SCAN+rVV10 potentials and edges of a bulk crystal in our DFT code, 2 runs (8 to 10 atoms): 5 to 7 s each on 16 vCPUs (AMD EPYC).", "HSE06 band edges of a bulk crystal in our DFT code, 2 runs (8 to 10 atoms): 10 to 11 s each on 16 vCPUs (AMD EPYC, Intel Xeon).", "r²SCAN+rVV10 relaxation of a slab in our DFT code, 3 runs (40 to 110 atoms): 36 to 310 s each on 16 vCPUs (AMD EPYC, Intel Xeon).", "r²SCAN+rVV10 single point of a slab in our DFT code, 3 runs (40 to 110 atoms): 43 to 163 s each on 16 vCPUs (Intel Xeon)."]}